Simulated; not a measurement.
{"formula": "Sr2FeWO6", "space_group": "P2_1/c", "property": "a calculation that gave no result", "of": {"calculation": "a search for hops in a learned potential", "settings": {"ion": "O", "by": "interstitial"}}, "method": {"name": "a search for hops in a learned potential, for the crystal as relaxed in r²SCAN+U (U = 2.5 eV on Fe and 3 eV on W)", "program": "UPET 0.3.1, and the DFT code"}, "notes": ["The remaining notes are on the crystal's structure and ground state.", "In our tests on oxides, the gap in r²SCAN with a U missed measured ones by 0.5 eV on average, and was about as often too wide as too narrow.", "r²SCAN+U can choose the wrong magnetic order, or give one to a crystal that really has none."], "caution": "The crystal's structure or ground state is in some doubt; see the notes after the results.", "structure": {"cell": {"a": 5.695, "b": 5.674, "c": 9.721, "beta": 126.11}, "sites": [["Sr", "4e", 0.2533, 0.0246, 0.7488], ["Fe", "2a", 0, 0, 0], ["W", "2d", 0.5, 0, 0.5], ["O", "4e", 0.1982, 0.0058, 0.2584], ["O", "4e", 0.2718, 0.7102, 0.0318], ["O", "4e", 0.3219, 0.2367, 0.0298]], "relaxed_in": "r²SCAN+U (U = 2.5 eV on Fe and 3 eV on W)", "starting_structure": "a measured one from the Crystallography Open Database"}, "ground_state": {"method": "r²SCAN+U", "program": "dft", "energy_above_hull_meV_per_atom": 0, "magnetic_order": "antiferromagnetic"}, "notes_on_the_results": {"notes": ["No barrier is given for interstitial O, since the search in the learned potential failed to reach the saddle of a hop that may decide the barrier. So DFT had no sound path to calculate. The search ran in the learned potential PET-OMat, in a supercell of 80 atoms that repeats every 11.2 Å, with the crystal's lattice held. The interstitial and its saddles were then relaxed again in a cell of 320 atoms (16.1 Å), whose energies are given. The potential has no notion of charge. The interstitial can rest in several forms. Form A is a pair of O atoms 2.25 Å apart that share one O2 site. Form B, which is 0.05 eV higher, is a pair of O atoms 2.19 Å apart that share one O1 site. Form C, which is 0.91 eV higher, is at (0.45, 0.17, 0.01), with 1 W at 2.02 Å and 1 O at 1.48 Å. Form D, which is 0.96 eV higher, is a pair of O atoms 2.34 Å apart that share one O3 site. Energies are counted from the interstitial's lowest form. The interstitial's lowest hops are one from form A to form A, in which 4 atoms move, but not in step, by 2.19, 1.85, 1.31 and 0.96 Å, with its saddle at 0.11 eV (0.43 in the smaller cell); one from form B to form B, in which 4 atoms move together, by 2.28, 1.81, 1.38 and 0.83 Å, at 0.23 eV (0.52 in the smaller cell); one from form A to form A, in which 3 atoms move, but not in step, by 1.78, 1.31 and 1.31 Å, at 0.85 eV (1.07 in the smaller cell); one from form B to form D, in which 3 atoms move, but not in step, by 2.99, 1.63 and 0.83 Å, at 1.03 eV (1.36 in the smaller cell); one from form A to form D, in which 4 atoms move, but not in step, by 2.71, 1.31, 1.31 and 0.82 Å, at 1.07 eV in the smaller cell. A saddle that is given only for the smaller cell couldn't be followed into the larger. Of 40 candidate hops, 19 were followed to a saddle. As the potential relaxes them, without DFT, the hops that it followed to a saddle cross the crystal along a at 0.85 eV, which fails a check and may be far off. That figure doesn't count as a value. Halfway along, and roughly relaxed by the potential in the smaller cell, one hop whose saddle wasn't reached lies at 1.06 eV. The search broke down there, so that is no result. Its band had its highest image at 23.96 eV when given up, which is no result either. Every barrier, place, length and energy here, but the perfect crystal's, comes from structures that the learned potential relaxed and DFT didn't. Fixed settings of the search for hops, unless a run says otherwise: BFGS relaxes the defect's forms to 0.015 eV/Å or for 150 steps, whichever comes first. Each hop is first relaxed halfway along, in up to 5 of the roomiest ways past the atoms in between. Only hops that may bear on a barrier, and a few more, get a band, by one of those ways. Another way gets one only if its middle lies below that band's top, so a lower way can be missed. A band starts with 5 to 9 images between its ends, and has springs of 1 eV/Å² and the improved tangent. FIRE moves it to 0.3 eV/Å or for 25 steps, and then, with its top image climbing and looser limits for the others, to 0.04 eV/Å or for 80 steps. A band that passes a resting place is split there. A top image that hasn't settled is then moved on its own, by BFGS. A hop is given up if its ends relax to other places, if over 0.12 eV/Å is left on its top image, or if an atom jumps over 2.2 Å between images. In a larger cell BFGS relaxes each form and saddle to 0.01 eV/Å or for 110 steps, with a saddle kept from moving along its unstable mode, or along its band if none is found. It counts as lost there if its fastest atom's distance to one of its 4 nearest neighbours changes by over 0.3 Å. Any band still running 120 minutes into the search is stopped, and so is any relaxation at 180 minutes. Fixed settings of the denser bands in PET-OMat: up to 12 hops that still have no saddle, and may decide the easiest path or the barrier that was asked for, get such bands from two starts, and keep the lower. Those have 7 to 35 images between their ends, whatever number the run has set, and springs of 5 eV/Å². FIRE moves them whole for up to 250 steps, and only then do their top images climb, by BFGS. They are given up 220 minutes into the search, and in this potential the search's other two limits on time are 180 minutes longer than usual. Within one search, any second potential only recalculates the energies, with no atom moved, and its figures aren't given here.", "The remaining notes are on the crystal's structure and ground state.", "The lowest calculated mixture of competing phases rests on the fitted energy of Fe, with which that metal's compounds are usually off by 0.1 eV for each of its atoms, and seldom by over 0.3. Alloys and other metal-rich compounds of Fe are left out in r²SCAN+U, and one of them might lower the mixture."]}, "run_times": {"this_calculation": ["The learned potential PET-OMat, relaxations and nudged elastic bands for an interstitial's hops, then single points of the smaller cell in MACE-MPA-0 (81 atoms, at least 19 paths, minima and saddles relaxed again with 321 atoms): 4.2 h on 16 vCPUs (AMD EPYC)."]}}